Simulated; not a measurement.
{"formula": "CaAg2", "space_group": "Fd-3m", "property": "relaxed structure and formation energy", "method": {"name": "r²SCAN", "program": "dft", "known_error": "On alloys and other crystals with few anions or none in our tests, it missed measured formation enthalpies by 0.05 eV per atom and volumes by 1.5% on average. Its competing phases and elements may have used any of our builds. Put on one zero, their energies agreed within 0.13 meV per atom in nine of ten, but about one magnetic run in fifty ended in another state."}, "notes": ["A learned potential took the relaxation's first steps, and DFT finished it. No distortion of lower symmetry was looked for, except any that an order of spins or orbitals brings, so the crystal may be unstable against one.", "The hull is built from a list of measured and predicted phases of these elements, in the same method. Most of those were relaxed by a learned potential and then loosely by DFT, which in a few left the potential's cell as it was.", "In our tests the cohesive energies of 22 transition metals missed by 0.4 eV per atom on average, and a compound carries its elements' errors in proportion.", "The states at the Fermi level are averaged over about 0.1 eV.", "The formation energy is relative to fcc Ca and fcc Ag."], "structure": {"origin_choice": 2, "cell": {"a": 8.096}, "sites": [["Ca", "8a", 0.125, 0.125, 0.125], ["Ag", "16d", 0.5, 0.5, 0.5]], "relaxed_in": "r²SCAN", "before_relaxation": {"source": "a calculated one from the Open Quantum Materials Database", "space_group": "Fd-3m", "origin_choice": 2, "cell": {"a": 8.086}, "sites": [["Ca", "8a", 0.125, 0.125, 0.125], ["Ag", "16d", 0.5, 0.5, 0.5]]}}, "values": {"formation_energy_eV_per_atom": -0.246, "energy_above_hull_meV_per_atom": 34, "cohesive_energy_eV_per_atom": 2.85, "band_gap_eV": 0.0, "states_at_fermi_level_per_eV_per_atom": 0.53, "unenhanced_sommerfeld_coefficient_mJ_per_K2_per_mol_of_atoms": 1.24, "density_g_per_cm3": 6.4, "volume_Å3_per_atom": 22.11, "magnetic_order": "none", "dimensions_of_bonding": 3, "is_polar": false, "nearest_neighbours_Å": {"Ag–Ag": 2.86, "Ca–Ag": 3.36}, "neighbours": {"Ca": "12 Ag at 3.36 Å and 4 Ca at 3.51 Å", "Ag": "6 Ag at 2.86 Å and 6 Ca at 3.36 Å [icosahedron]"}, "lowest_mixture_of_other_formulas": [{"formula": "Ca2Ag7", "space_group": "Cmcm", "share_of_atoms": 0.6, "formation_energy_eV_per_atom": -0.218, "structure_is_from": "the Materials Project"}, {"formula": "CaAg", "space_group": "Cmcm", "share_of_atoms": 0.4, "formation_energy_eV_per_atom": -0.306, "structure_is_from": "the Materials Project"}], "energy_above_that_mixture_meV_per_atom": 7}, "measured": ["Measured on CaAg2 (KHg2 type, Imma): formation enthalpy -72.31 kJ/mol (solution calorimetry).", "Measured on CaAg2 (Imma): formation enthalpy -72 kJ/mol (by solution calorimetry).", "Measured on CaAg2 (Imma): volume 23.05 Å³/atom (diffraction)."], "notes_on_the_results": {"notes": ["The crystal lies 34 meV per atom above another structure of this formula, one from the Materials Project in space group Imma. That structure has a formation energy of −0.280 eV per atom and 22.9 Å³ per atom, and is listed with 6 atoms in its primitive cell. On its own mesh of k-points, that structure's gap is zero in r²SCAN. The Materials Project or the COD lists a sample in that space group.", "No lower state came from starting with parallel or opposed spins."]}, "run_times": {"relaxation_and_ground_state": ["The learned potential PET-MAD, first guess at the structure, which DFT may not use (6 atoms): 11 s on 4 vCPUs (Intel Xeon).", "r²SCAN single point, 10 runs: from 11 s (6 atoms, 6×6×6 k-mesh, spin-polarised, light settings) to 51 s (12 atoms, 108 k-points, spin-polarised, light settings) on 4 vCPUs (Intel Xeon), summing to 3.7 min.", "r²SCAN relaxation (6 atoms, 7×7×7 k-mesh, 4 steps): 21 s on 4 vCPUs (Intel Xeon).", "r²SCAN single point with band energies (6 atoms, 7×7×7 k-mesh, bands at 72 k-points): 17 s on 4 vCPUs (Intel Xeon).", "Together these used 18 vCPU-minutes."]}}